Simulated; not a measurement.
{"formula": "Li3La2AlSn4", "space_group": "P-4m2", "property": "Mössbauer parameters", "of": {"nucleus": "119Sn"}, "method": {"name": "r²SCAN", "program": "dft", "known_error": "In our tests its isomer shifts missed 27 measured ones by 0.12 mm/s on average, and its splittings were typically a quarter off, and too large for tin(II)."}, "notes": ["The parameters are for atoms at rest. Velocities are for the γ ray of 23.87 keV. The splitting has the sign of eQVzz, for the excited level's tabulated quadrupole moment Q of −132 mb (Stone, IAEA, INDC(NDS)-0833, 2021). A site's number counts its element's sites in the structure's order.", "The isomer shift is against CaSnO₃ or SnO₂, from the density at the nucleus by a straight line that is fitted to the measured shifts of 27 sites. How well it ranks similar crystals hasn't been tested.", "Spin–orbit coupling is left out, which can move the gradients at and beside Sn. In our tests it moved some heavy elements' by next to nothing, and Bi's in Bi₂Se₃ by over half."], "structure": {"cell": {"a": 4.512, "c": 11.472}, "sites": [["Li", "1a", 0, 0, 0], ["Li", "2g", 0, 0.5, 0.3686], ["La", "2g", 0, 0.5, 0.7419], ["Al", "1b", 0.5, 0.5, 0], ["Sn", "1c", 0.5, 0.5, 0.5], ["Sn", "1d", 0, 0, 0.5], ["Sn", "2g", 0, 0.5, 0.1429]], "relaxed_in": "r²SCAN", "starting_structure": "a calculated one from the Alexandria database"}, "values": {"sites": {"Sn1": {"isomer_shift_mm_per_s": 2.06, "quadrupole_splitting_mm_per_s": 1.95, "Vzz_1e21_V_per_m2": -23.6, "asymmetry": 0, "Vzz_axis": "along c"}, "Sn2": {"isomer_shift_mm_per_s": 2.06, "quadrupole_splitting_mm_per_s": 2.1, "Vzz_1e21_V_per_m2": -25.4, "asymmetry": 0, "Vzz_axis": "along c"}, "Sn3": {"isomer_shift_mm_per_s": 1.8, "quadrupole_splitting_mm_per_s": 0.91, "Vzz_1e21_V_per_m2": -10.4, "asymmetry": 0.58, "Vzz_axis": "at right angles to c"}}, "mean_isomer_shift_mm_per_s": 1.93}, "ground_state": {"method": "r²SCAN", "program": "dft", "energy_above_hull_meV_per_atom": 0, "magnetic_order": "none"}, "notes_on_the_results": {"notes": ["By Löwdin's projections, Sn1's valence shell holds 1.45 s and 3.08 p electrons, of which the p orbital along the axis of Vzz holds 1.26 electrons, and the two across it 0.91 each on average; Sn2's valence shell holds 1.45 s and 3.09 p electrons, of which the p orbital along the axis of Vzz holds 1.28 electrons, and the two across it 0.91 each on average; Sn3's valence shell holds 1.33 s and 3.33 p electrons, of which the p orbital along the axis of Vzz holds 1.25 electrons, and the two across it 1.04 each on average. These counts move charge from anions to cations, so they compare only between sites with like neighbours, and to about 0.03 electron. In our tests such counts followed large changes of a gradient, but not always those of about 10%. In a few test crystals an s electron was worth about +3.6 mm/s of shift, and a p electron −0.4."]}, "run_times": {"this_property": ["r²SCAN single point with electric field gradients (10 atoms, 1,620 k-points): 28 s on 16 vCPUs (Intel Xeon).", "r²SCAN single point with electric field gradients (10 atoms, 784 k-points): 19 s on 4 vCPUs (AMD EPYC).", "r²SCAN single point (10 atoms, 384 k-points): 15 s on 4 vCPUs (AMD EPYC).", "Together these used 9.7 vCPU-minutes."]}}